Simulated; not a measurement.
{"material": "Fm-3m HfB₁₂(111) on P6₃/mmc Ti(0001)", "family": "joints between two conductors", "design": {"substrate": "Ti", "film": "HfB12", "fit": 1}, "method": "One abrupt interface between two stoichiometric slabs in vacuum, at 0 K, with the film strained to the substrate. Indices are on the axes of each space group's standard setting. Each crystal was relaxed beforehand in r²SCAN+rVV10 in VASP. The learned potential PET-MAD ranked its faces and endings, and with D3 chose the arrangement, and but for magnetic metals and some other magnets set the film's thinning and inner displacements and each slab's far face, which DFT holds as they are. r²SCAN+rVV10 in our DFT code (PAW, 480 eV, dipole correction) relaxed up to 6 Å on each side of the interface, and the same atoms of each slab alone, for up to three pairs of endings. The values are those of the pair with the highest work of separation less the cost of its two cuts, which is the potential's less what the bare slabs gain in DFT.", "check_against_measurements": {"summary": "The works were compared with published values for 30 pairs. The 6 pairs of solid elements, whose values rest on estimated surface energies, were 0.27 J/m² off (root mean square), but the 24 of a metal on a carbide, nitride or boride, mostly measured as liquid drops and then raised by 28% (the median by which the solid metals' calculated surface energies exceed their liquids' measured surface tensions), were 1.3 J/m² too high on average, and their differences hardly beat predicting none (1.15 against 1.26 J/m²). The work functions of 41 faces, nearly all of elements, were 0.31 eV off, and 0.11 eV too low on average. Works between other compounds, and the distance, are unchecked. About a fifth of the library was added after this comparison: most of its magnets, ordered alloys and semimetals, every crystal of over 24 atoms, and those with Pr, Nd or a noble gas.", "properties": {"work of separation": {"bar": "missed, with an error in a change of 1.18 J/m², against a bar of 0.45 and 1.44 for predicting no change", "least_change_taken_as_resolved": "1.45 J/m²"}, "contact potential": {"bar": "missed, with an error in a change of 0.41 eV, against a bar of 0.30 and 0.82 for predicting no change", "least_change_taken_as_resolved": "0.45 eV"}}}, "warnings": ["Nothing tests how far the two crystals would react in time, or whether this interface could be grown. Other faces, endings or oxygen contents can give very different values."], "substrate": {"formula": "Ti", "space_group": "P6_3/mmc", "lattice_lengths_A": [2.93, 2.93, 4.638], "face": "(0001)", "cells_in_the_ending": 1, "outer_planes_before_relaxing": "Ti, Ti at 2.3 Å", "bare_work_function_eV": 4.69}, "film": {"formula": "HfB12", "space_group": "Fm-3m", "lattice_lengths_A": [7.364, 7.364, 7.364], "face": "(111)", "cells_in_the_ending": 1, "outer_planes_before_relaxing": "B₆, B₃ at 1.4 Å, Hf at 2.1 Å, B₃ at 2.8 Å", "on_the_relaxed_bare_face": "each element's outermost atom lies at a depth of 0.0 Å for B and 2.4 Å for Hf", "note": "The lattice lengths are the unstrained crystal's, and the bare levels the strained film's.", "bare_work_function_eV": 5.99}, "fit": "1 cell of HfB₁₂(111) on 3 of Ti(0001), with [1-10] along [1-100], in 22.3 Å² and 54 atoms; the film is strained by −2.5% and −2.5% in the plane and +0.6% along its normal", "values": {"work_of_separation_J_per_m2": 8.73, "shortest_distance_across_A": 2.31, "contact_potential_eV": 1.31}, "standard_errors": {}, "definitions": {"work_of_separation_J_per_m2": "The energy to part the interface into two relaxed slabs, with the film still strained.", "shortest_distance_across_A": "The shortest distance between an atom of the substrate and one of the film.", "contact_potential_eV": "The film's work function less the substrate's, on the bare faces that join."}, "search": ["the learned potential PET-MAD, with D3's dispersion, relaxed 32 placings of 2 pairs of endings, and has a work of separation of 8.84 J/m² for this one", "Ti ends, before relaxing and in one cell of its face, in Ti, Ti at 2.3 Å", "HfB₁₂ ends, before relaxing and in one cell of its face, in B₆, B₃ at 1.4 Å, Hf at 2.1 Å, B₃ at 2.8 Å"], "other_endings": [], "bonding": "shortest distance across 2.31 Å (B–Ti, the film's atom first); contacts within 1.17 times their covalent radii and 0.7 Å of both atoms' shortest: B–Ti 80.7 per nm² at 2.31–2.38 Å", "structure": {"cell_A": [[0.0, 5.075, 0.0], [-4.395, -2.537, 0.0], [0.0, 0.0, 35.84]], "symbols": "Ti Ti Ti Ti Ti Ti Ti Ti Ti Ti Ti Ti Ti Ti Ti B B B Hf B B B B B B B B B B B B Hf B B B B B B B B B B B B Hf B B B B B B B B B", "substrate_atoms": 15, "positions_from_the_learned_potential_A": [[-1.47, 0.85, 6.83], [-2.93, 1.69, 9.0], [-1.46, 0.85, 11.36], [-2.93, 1.72, 13.66], [-1.46, 0.84, 15.97], [-2.94, -1.69, 6.83], [-4.39, -0.85, 9.0], [-2.93, -1.69, 11.36], [-4.36, -0.86, 13.66], [-2.93, 3.38, 16.08], [-0.01, 3.38, 6.83], [-1.46, 4.23, 9.0], [-0.0, 3.38, 11.36], [-1.48, 4.2, 13.66], [-4.39, 0.84, 15.98], [-1.92, 1.63, 29.0], [-1.92, 0.03, 29.01], [-0.54, 0.83, 29.01], [-4.39, 0.84, 28.11], [-2.43, 2.52, 27.71], [-2.43, -0.85, 27.71], [-3.91, -1.7, 27.71], [-0.02, 1.69, 26.24], [-1.44, 2.51, 26.24], [-0.02, 5.05, 26.25], [-1.43, 4.23, 26.25], [-2.93, 1.65, 26.25], [-2.93, 0.02, 26.24], [-3.43, -0.84, 24.79], [-3.43, 2.5, 24.79], [-1.92, 3.37, 24.79], [-1.46, 0.84, 24.11], [-3.89, -0.03, 23.42], [-3.89, 1.7, 23.42], [-1.0, 3.37, 23.42], [-1.49, -0.84, 21.97], [-2.9, -0.03, 21.97], [-1.49, 2.51, 21.97], [-2.9, 1.7, 21.97], [-4.39, -0.89, 21.97], [-4.39, -2.52, 21.97], [-0.49, 4.24, 20.53], [-0.5, 2.51, 20.53], [-3.39, 0.83, 20.53], [-2.92, 3.37, 19.85], [-0.95, -0.04, 19.15], [-0.96, 1.71, 19.15], [-2.47, 0.83, 19.14], [-2.94, 1.67, 17.63], [-0.01, 5.05, 17.62], [-2.94, 0.01, 17.63], [-0.01, 1.69, 17.63], [-1.45, 4.22, 17.64], [-1.44, 2.53, 17.63]], "relaxed_positions_A": [[-1.47, 0.85, 6.83], [-2.93, 1.69, 9.0], [-1.46, 0.85, 11.36], [-2.95, 1.73, 13.67], [-1.46, 0.84, 15.94], [-2.94, -1.69, 6.83], [-4.39, -0.85, 9.0], [-2.93, -1.69, 11.36], [-4.36, -0.85, 13.67], [-2.93, 3.38, 16.05], [-0.01, 3.38, 6.83], [-1.46, 4.23, 9.0], [0.0, 3.38, 11.36], [-1.49, 4.2, 13.68], [-4.39, 0.84, 15.96], [-1.92, 1.63, 29.01], [-1.93, 0.04, 29.02], [-0.54, 0.83, 29.02], [-4.39, 0.84, 28.12], [-2.43, 2.52, 27.72], [-2.43, -0.84, 27.72], [-3.92, -1.7, 27.72], [-0.02, 1.7, 26.25], [-1.44, 2.52, 26.26], [-0.02, 5.05, 26.26], [-1.44, 4.23, 26.26], [-2.93, 1.66, 26.26], [-2.93, 0.02, 26.26], [-3.43, -0.83, 24.8], [-3.43, 2.5, 24.8], [-1.93, 3.37, 24.8], [-1.46, 0.84, 24.12], [-3.89, -0.03, 23.43], [-3.89, 1.7, 23.43], [-1.0, 3.37, 23.43], [-1.49, -0.84, 21.98], [-2.9, -0.02, 21.98], [-1.49, 2.51, 21.98], [-2.9, 1.7, 21.98], [-4.39, -0.89, 21.98], [-4.39, -2.52, 21.98], [-0.5, 4.24, 20.54], [-0.51, 2.5, 20.53], [-3.39, 0.83, 20.54], [-2.92, 3.38, 19.62], [-0.95, -0.04, 19.14], [-0.96, 1.72, 19.14], [-2.48, 0.83, 19.14], [-2.94, 1.67, 17.61], [-0.01, 5.05, 17.62], [-2.94, 0.01, 17.61], [-0.01, 1.71, 17.61], [-1.44, 4.22, 17.61], [-1.44, 2.54, 17.61]], "largest_force_eV_per_A": 0.079}, "run_times": ["structure search with the learned potential PET-MAD and D3 (54 atoms): 133 s on 16 vCPUs (AMD EPYC).", "r²SCAN+rVV10 relaxation of a slab in our DFT code, 3 runs (15 to 54 atoms): 34 to 124 s each on 16 vCPUs (AMD EPYC, Intel Xeon).", "r²SCAN+rVV10 single point of a slab in our DFT code, 3 runs (15 to 54 atoms): 14 to 54 s each on 16 vCPUs (AMD EPYC)."]}